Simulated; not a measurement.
{"formula": "CaAl2GeO6", "space_group": "C2/c", "property": "effective masses", "method": {"name": "r²SCAN without spin–orbit coupling or phonons, as the bare bands' conductivity masses, averaged over each edge's carriers at 300 K", "program": "The DFT code and BoltzTraP2 26.3.1", "known_error": "We have no test on bands as narrow as its holes', whose masses depend strongly on the functional, and whose real carriers often hop as small polarons, while in our tests the electrons' masses of 12 semiconductors were 8% off HSE06's."}, "notes": ["A carrier's mass is the harmonic mean over directions.", "The distance to the next band is the least at one k-point, among the states within 0.1 eV of the edge.", "Values are capped at 50 mₑ. A heavier mass is only rough, and the interpolation's noise can make it far too light.", "The remaining notes are on the crystal's structure and ground state.", "The gap in r²SCAN is typically 20 to 30% too narrow, by our tests."], "values": {"electron_mass_mₑ": 0.48, "electron_masses_by_direction_mₑ": {"at 5° from the normal to the ab plane": 0.45, "along b": 0.49, "at 5° from a": 0.5}, "electron_density_of_states_mass_mₑ": 0.47, "effective_density_of_conduction_states_at_300_K_per_cm3": 8.2e+18, "conduction_bottom_at": "Γ", "distance_to_the_next_conduction_band_eV": 1.86, "hole_mass_mₑ": 4.8, "hole_masses_by_direction_mₑ": {"at 7° from a": 2.3, "at 7° from the normal to the ab plane": 5.4, "along b": "over 50"}, "hole_density_of_states_mass_mₑ": 6.9, "effective_density_of_valence_states_at_300_K_per_cm3": 4.5e+20, "valence_top_at": "Γ", "distance_to_the_next_valence_band_eV": 0.02}, "structure": {"cell": {"a": 8.641, "b": 10.691, "c": 5.872, "beta": 115.61}, "sites": [["Ca", "4e", 0, 0.1047, 0.25], ["Al", "8f", 0.1291, 0.4246, 0.1658], ["Ge", "4e", 0, 0.8055, 0.25], ["O", "8f", 0.0959, 0.2655, 0.0454], ["O", "8f", 0.1204, 0.4479, 0.4639], ["O", "8f", 0.1333, 0.0856, 0.6925]], "relaxed_in": "r²SCAN", "starting_structure": "a calculated one from the Alexandria database"}, "ground_state": {"method": "r²SCAN", "program": "dft", "energy_above_hull_meV_per_atom": 84, "magnetic_order": "none"}, "notes_on_the_results": {"notes": ["Holes, whose edge lies at Γ: 2.32 mₑ at 7° from a, 5.44 at 7° from the normal to the ab plane and 96 along b, with a harmonic mean of 4.80. Their density-of-states mass, with all bands and valleys, is 6.90 mₑ. At the edge's own wavevector, the next band lies 0.40 eV lower. Among the states within 0.1 eV of the edge, that vertical distance falls to about 0.02 eV."]}, "run_times": {"this_property": ["r²SCAN single point with band energies, 5 runs (20 atoms, 36 k-points): from 10 s (bands at 72 k-points) to 17 s (bands at 320 k-points) on 16 vCPUs (AMD EPYC), summing to 65 s.", "BoltzTraP2, band interpolation and Boltzmann transport (20 atoms, 5 bands, 498 irreducible k-points): 9 s on 4 vCPUs (AMD EPYC).", "Together these used 18 vCPU-minutes."]}}